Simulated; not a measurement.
{"formula": "Ca3(PO4)2", "space_group": "R-3m", "property": "surface energy and band edges", "of": {"face": "(1 0 -1 1)", "termination": "half a plane of Ca, with Ca at 0.90 Å and O at 1.09 Å beneath it as cut"}, "method": {"name": "r²SCAN on a slab, with HSE06 for the band edges that are marked so", "program": "dft", "known_error": "In our tests on ten faces, ionisation energies were on average 0.4 eV off in HSE06 and 0.8 in r²SCAN, and up to 1.1 and 1.7 too low (MgO), and seven faces' affinities 0.3 and 0.4 eV off on average, and up to 0.9 and 1.2; the surface energy is untested."}, "notes": ["The band edges are the crystal's own, and leave out the face's states in the gap.", "The cut leaves half of one plane on each side, and a face that ends in a whole plane can have very different values.", "The slab is bare and stoichiometric. A learned potential (PET-OMat) chose its cut and starting positions, from which r²SCAN relaxed it, with its middle held. A reconstruction may have been missed.", "The remaining notes are on the crystal's structure and ground state.", "The measured crystal that matches it was made under high pressure, and may be only metastable at normal pressure.", "A real form can lie above another if it is made at high pressure or temperature. DFT can also misrank two forms, as r²SCAN puts rutile above anatase, and hcp Co above bcc.", "The gap in r²SCAN is typically 20 to 30% too narrow, by our tests."], "caution": "Some of these results are doubtful; see the notes after them.", "structure": {"cell": {"a": 5.245, "c": 18.638}, "sites": [["Ca", "3a", 0, 0, 0], ["Ca", "6c", 0, 0, 0.2032], ["P", "6c", 0, 0, 0.4051], ["O", "6c", 0, 0, 0.3233], ["O", "18h", 0.1602, 0.8398, 0.567]], "relaxed_in": "r²SCAN", "starting_structure": "a measured one from the Crystallography Open Database", "slab": {"atoms": 130, "thickness_A": 22.1, "surface_cell": {"a": 6.91, "b": 10.14, "gamma": 106.8}}}, "values": {"surface_energy_J_per_m2": 0.85, "ionisation_energy_eV": 5.49, "electron_affinity_eV": -0.81, "ionisation_energy_hse06_eV": 6.28, "electron_affinity_hse06_eV": -1.21, "filled_surface_states_above_valence_top_eV": 0.34, "tensile_surface_stress_averaged_over_directions_N_per_m": 0.4, "outer_atoms_move_out_from_slab_middle_A": {"Ca": -0.58}}, "ground_state": {"method": "r²SCAN", "program": "dft", "energy_above_hull_meV_per_atom": 15, "magnetic_order": "none"}, "notes_on_the_results": {"notes": ["The slab's lowest empty level lies 1.4 eV below the crystal's conduction band. It isn't counted as a state of the face, since it is bound by under 0.7 eV, if at all, and so probably spreads into the vacuum.", "The gap is wider than any in our tests, so the band edges may be off by more than in those.", "The cut breaks 26.8 Ca–O (2.43 to 2.68 Å) bonds per nm², besides 8.9 Ca–O (3.03 Å) contacts, for the two new faces together.", "The remaining notes are on the crystal's structure and ground state.", "The crystal lies 15 meV per atom above another structure of this formula, one from the Materials Project in space group R3."]}, "run_times": {"this_property": ["The learned potential PET-OMat, first guess at the structure, which DFT may not use (13 atoms): 14 s on 4 vCPUs (AMD EPYC).", "The learned potential PET-OMat, screening and relaxations of candidate slabs, 3 runs (at most 128 atoms): from 2.9 min (1 face) to 15 min (14 faces) on 16 vCPUs, summing to 21 min.", "r²SCAN relaxation in a fixed cell, 2 runs (16 k-points, cell with vacuum): 38 s (26 atoms, 5 steps) and 2.0 min (39 atoms, 6 steps) on 4 vCPUs (Intel Xeon).", "r²SCAN single point, 3 runs: from 4 s (13 atoms, 4×4×4 k-mesh) to 29 s (39 atoms, 16 k-points, cell with vacuum) on 4 vCPUs, summing to 48 s.", "r²SCAN single point with band energies, 3 runs (cell with vacuum): from 35 s (39 atoms, 16 k-points, bands at 38 k-points) to 98 s (130 atoms, 6 k-points, bands at 17 k-points) on 16 vCPUs (AMD EPYC), summing to 3.0 min.", "r²SCAN single point with band energies (13 atoms, 36 k-points, bands at 1 k-point): 8 s on 4 vCPUs (AMD EPYC).", "HSE06 single point with band energies (13 atoms, 36 k-points, bands at 1 k-point): 9 s on 16 vCPUs (AMD EPYC).", "r²SCAN single point, 5 runs: from 9 s (13 atoms, 72 k-points) to 41 s (39 atoms, 12 k-points, cell with vacuum) on 4 vCPUs (AMD EPYC), summing to 99 s.", "r²SCAN single point, 4 runs (cell with vacuum): from 14 s (78 atoms, 4 k-points) to 46 s (130 atoms, 6 k-points) on 16 vCPUs (AMD EPYC), summing to 1.9 min.", "HSE06 single point, 3 runs (cell with vacuum): from 21 s (26 atoms, 9 k-points) to 79 s (78 atoms, 4 k-points) on 16 vCPUs (AMD EPYC), summing to 2.5 min.", "r²SCAN relaxation in a fixed cell, 4 runs (cell with vacuum): from 25 s (39 atoms, 12 k-points, 8 steps) to 75 s (130 atoms, 6 k-points, 7 steps) on 16 vCPUs (AMD EPYC), summing to 2.9 min.", "r²SCAN single point with band energies (13 atoms, 4×4×4 k-mesh, bands at 1 k-point): 4 s on 4 vCPUs (AMD EPYC).", "Together these used 8.6 vCPU-hours.", "These runs were for 3 cuts of its faces together."]}}